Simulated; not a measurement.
{"formula": "AcUN3", "space_group": "Pm-3m", "property": "effective masses", "method": {"name": "r²SCAN without spin–orbit coupling or phonons, as the bare bands' conductivity masses, averaged over each edge's carriers at 300 K", "program": "The DFT code and BoltzTraP2 26.3.1"}, "notes": ["The distance to the next band is the least at one k-point, among the states within 0.1 eV of the edge.", "Spin–orbit coupling splits a degenerate valence top, and in our tests on nine cubic crystals made the holes' density-of-states mass 1.8 times lighter.", "In reality an actinide's 5f bands are much changed by spin–orbit coupling and by correlation, which are left out, so the figures for any edge that is made of them are only a rough guide.", "The remaining notes are on the crystal's structure and ground state.", "In our tests against measurement, r²SCAN bound U₂N₃ too strongly, by 0.12 to 0.15 eV per atom, though it had UN's formation energy right.", "The gap in r²SCAN is typically 20 to 30% too narrow, by our tests.", "With spin–orbit coupling a gap in r²SCAN is usually too narrow, so it needn't be nearer the real one than the gap without."], "caution": "Some of these results are doubtful; see the notes after them.", "structure": {"cell": {"a": 4.309}, "sites": [["Ac", "1a", 0, 0, 0], ["U", "1b", 0.5, 0.5, 0.5], ["N", "3c", 0, 0.5, 0.5]], "relaxed_in": "r²SCAN", "starting_structure": "a calculated one from the Open Quantum Materials Database"}, "values": {"electron_mass_mₑ": 4.8, "electron_density_of_states_mass_mₑ": 7.0, "effective_density_of_conduction_states_at_300_K_per_cm3": 4.7e+20, "conduction_bottom_at": "R", "distance_to_the_next_conduction_band_eV": 0.26, "hole_mass_mₑ": 0.76, "hole_density_of_states_mass_mₑ": 1.5, "effective_density_of_valence_states_at_300_K_per_cm3": 4.8e+19, "valence_top_at": "Γ", "distance_to_the_next_valence_band_eV": 0.0}, "ground_state": {"method": "r²SCAN", "program": "dft", "energy_above_hull_meV_per_atom": 52, "magnetic_order": "none"}, "notes_on_the_results": {"notes": ["Three bands meet at the valence top, to within 5 meV.", "HSE06 puts the valence top at R, so the holes' masses may differ from these.", "The remaining notes are on the crystal's structure and ground state.", "The crystal lies 52 meV per atom above another structure of this formula, one built by analogy with a form of LaUN₃, in space group Pnma."], "on_the_method": {"known_error": "We have no test on bands as narrow as its electrons', whose masses depend strongly on the functional, and whose real carriers often hop as small polarons."}}, "run_times": {"this_property": ["r²SCAN single point with band energies, 6 runs (5 atoms, 108 k-points): from 4 s (bands at 40 k-points) to 12 s (bands at 320 k-points) on 4 vCPUs (AMD EPYC), summing to 43 s.", "BoltzTraP2, band interpolation and Boltzmann transport (5 atoms, 10 bands, 228 irreducible k-points): 23 s on 4 vCPUs (AMD EPYC).", "Together these used 4.4 vCPU-minutes."]}}